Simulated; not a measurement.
{"formula": "K3NaMg2Pb2", "space_group": "Pm", "property": "electric field gradients and quadrupole couplings", "method": {"name": "r²SCAN", "program": "dft", "known_error": "In our tests on 74 crystals, 83 quadrupole couplings of various elements lay typically 10% from the measured ones, and within 25% four times in five, though small ones can be far off."}, "notes": ["The gradients are for atoms at rest. Vzz is the tensor's principal value of largest size. A coupling is the size of eQVzz/h, for the isotope's tabulated quadrupole moment Q (Stone, IAEA, INDC(NDS)-0833, 2021). A site's number counts its element's sites in the structure's order.", "Spin–orbit coupling is left out, which can move the gradients at and beside Pb. In our tests it moved some heavy elements' by next to nothing, and Bi's in Bi₂Se₃ by over half.", "We haven't compared a gradient at Pb1 and Pb2 with measurement, so the known error doesn't cover it."], "caution": "Some of these results are doubtful; see the notes after them.", "values": {"sites": {"K1": {"Vzz_1e21_V_per_m2": -0.99, "asymmetry": 0.17, "isotope": "39K", "quadrupole_coupling_size_MHz": 1.44, "highest_NQR_line_MHz": 0.724}, "K2": {"Vzz_1e21_V_per_m2": 1.0, "asymmetry": 1.0, "isotope": "39K", "quadrupole_coupling_size_MHz": 1.46, "highest_NQR_line_MHz": 0.843}, "K3": {"Vzz_1e21_V_per_m2": -1.02, "asymmetry": 0.5, "isotope": "39K", "quadrupole_coupling_size_MHz": 1.49, "highest_NQR_line_MHz": 0.778}, "Na": {"Vzz_1e21_V_per_m2": 0.62, "asymmetry": 0.97, "isotope": "23Na", "quadrupole_coupling_size_MHz": 1.56, "highest_NQR_line_MHz": 0.894}, "Mg": {"Vzz_1e21_V_per_m2": -3.66, "asymmetry": 0.04, "isotope": "25Mg", "quadrupole_coupling_size_MHz": 17.6, "highest_NQR_line_MHz": 5.29}, "Pb1": {"Vzz_1e21_V_per_m2": -7.02, "asymmetry": 0.15}, "Pb2": {"Vzz_1e21_V_per_m2": 14.1, "asymmetry": 0.71}}}, "structure": {"cell": {"a": 6.948, "b": 6.396, "c": 6.987, "beta": 101.74}, "sites": [["K", "1a", 0, 0, 0], ["K", "1a", 0.3585, 0, 0.6695], ["K", "1b", 0.0767, 0.5, 0.3922], ["Na", "1b", 0.7023, 0.5, 0.7176], ["Mg", "2c", 0.5473, 0.25, 0.2043], ["Pb", "1a", 0.8104, 0, 0.4734], ["Pb", "1b", 0.2944, 0.5, 0.9268]], "relaxed_in": "r²SCAN", "starting_structure": "a calculated one from the Open Quantum Materials Database"}, "ground_state": {"method": "r²SCAN", "program": "dft", "energy_above_hull_meV_per_atom": 31, "magnetic_order": "none"}, "notes_on_the_results": {"notes": ["At K1, K2, K3, Mg, Pb1 and Pb2, a coarser mesh of k-points may change the gradient by up to a quarter, or by 0.04 × 10²¹ V/m² where it is small.", "Where the asymmetry is near 1, Vzz's sign and axis say little.", "The remaining notes are on the crystal's structure and ground state.", "The ground state's bands, in r²SCAN, touch or overlap only slightly, and that functional can close a real gap."]}, "run_times": {"this_property": ["r²SCAN single point with electric field gradients, 2 runs (8 atoms): 27 s (630 k-points) and 78 s (1,344 k-points) on 16 vCPUs (Intel Xeon)."]}}